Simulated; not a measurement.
{"formula": "MgRuGe", "space_group": "P4/nmm", "property": "electric field gradients and quadrupole couplings", "method": {"name": "r²SCAN", "program": "dft", "known_error": "In our tests on 74 crystals, 83 quadrupole couplings of various elements lay typically 10% from the measured ones, and within 25% four times in five, though small ones can be far off."}, "notes": ["The gradients are for atoms at rest. Vzz is the tensor's principal value of largest size. A coupling is the size of eQVzz/h, for the isotope's tabulated quadrupole moment Q (Stone, IAEA, INDC(NDS)-0833, 2021)."], "caution": "Some of these results are doubtful; see the notes after them.", "structure": {"origin_choice": 2, "cell": {"a": 4.149, "c": 6.004}, "sites": [["Mg", "2c", 0.25, 0.25, 0.3138], ["Ru", "2a", 0.75, 0.25, 0], ["Ge", "2c", 0.25, 0.25, 0.7735]], "relaxed_in": "r²SCAN", "starting_structure": "a calculated one, made by putting other elements into a structure from the Materials Project or the Crystallography Open Database and relaxing it with the learned potential PET-OMat"}, "values": {"sites": {"Mg": {"Vzz_1e21_V_per_m2": -1.52, "asymmetry": 0.0, "Vzz_axis": "along c (towards a neighbouring Ge)", "isotope": "25Mg", "quadrupole_coupling_size_MHz": 7.3, "highest_NQR_line_MHz": 2.19}, "Ru": {"Vzz_1e21_V_per_m2": 5.8, "asymmetry": 0.0, "isotope": "101Ru", "quadrupole_coupling_size_MHz": 64.5, "highest_NQR_line_MHz": 19.3}, "Ge": {"Vzz_1e21_V_per_m2": -2.53, "asymmetry": 0.0, "isotope": "73Ge", "quadrupole_coupling_size_MHz": 12.0, "highest_NQR_line_MHz": 2.0}}}, "ground_state": {"method": "r²SCAN", "program": "dft", "energy_above_hull_meV_per_atom": 0, "magnetic_order": "none"}, "notes_on_the_results": {"notes": ["At Ru and Ge, a coarser mesh of k-points may change the gradient by up to a quarter, or by 0.04 × 10²¹ V/m² where it is small."]}, "run_times": {"this_property": ["r²SCAN single point with electric field gradients (6 atoms, 3,872 k-points): 10 s on 16 vCPUs (AMD EPYC).", "r²SCAN single point with electric field gradients (6 atoms, 1,694 k-points): 16 s on 4 vCPUs (AMD EPYC).", "Together these used 3.7 vCPU-minutes."]}}